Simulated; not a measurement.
{"series": "The ions of Nb(O)X, in the gas", "what_changes": "the ligand X", "about": "These values are gathered from the members' own records, and the series may have further members that aren't given here. A pair of members is compared in the methods that have both. The methods disagree on it if two put it in opposite orders, each by more than any stated margin, and it's otherwise too close to tell if one is within that margin. Signs are counted likewise. A percentage is null where the mean size is within the margin. Agreement between methods doesn't show that they're right.", "quantities": [{"quantity": "the vertical ionisation energy, in eV", "methods_and_checks": ["Single points in PySCF, in a triple-zeta basis with diffuse functions (quadruple zeta for CCSD(T)), on ωB97X-D3(BJ) structures, with a shared spin–orbit shift and, unless the value is vertical, zero-point energy. A member may never have been made. The check that follows covers only the members that are marked as within it. On 24 measured vertical ionisation energies of transition metals' compounds (d⁰ and d¹⁰ halides and oxides, metallocenes and two carbonyls), ωB97M-V is off by a mean of 0.22 eV (2.3%), which passes the limit of 5% that was set beforehand, as do its trends."], "members": [{"member": "Nb(O)H (X = H)", "ωB97M-V": 7.62, "PBE0-D3(BJ)": 7.75, "r²SCAN-D4": 7.74, "B2GP-PLYP-D3(BJ)": 7.55, "CCSD(T)": 7.59}, {"member": "Nb(O)Me (X = Me)", "ωB97M-V": 7.31, "PBE0-D3(BJ)": 7.42, "r²SCAN-D4": 7.43, "B2GP-PLYP-D3(BJ)": 7.26, "CCSD(T)": 7.33}, {"member": "NbOF (X = F)", "ωB97M-V": 8.02, "PBE0-D3(BJ)": 8.14, "r²SCAN-D4": 8.14, "B2GP-PLYP-D3(BJ)": 7.94, "CCSD(T)": 8.01}, {"member": "NbOCl (X = Cl)", "ωB97M-V": 8.03, "PBE0-D3(BJ)": 8.08, "r²SCAN-D4": 8.02, "B2GP-PLYP-D3(BJ)": 7.87, "CCSD(T)": 7.93}, {"member": "NbOBr (X = Br)", "ωB97M-V": 7.97, "PBE0-D3(BJ)": 7.98, "r²SCAN-D4": 7.91, "B2GP-PLYP-D3(BJ)": 7.78, "CCSD(T)": 7.84}, {"member": "NbO(NH2) (X = NH2, amido)", "ωB97M-V": 7.06, "PBE0-D3(BJ)": 7.12, "r²SCAN-D4": 7.09, "B2GP-PLYP-D3(BJ)": 6.95, "CCSD(T)": 7.0}, {"member": "NbO(OH) (X = OH, hydroxo)", "ωB97M-V": 7.43, "PBE0-D3(BJ)": 7.52, "r²SCAN-D4": 7.47, "B2GP-PLYP-D3(BJ)": 7.32, "CCSD(T)": 7.37}, {"member": "NbO(OMe) (X = OMe, methoxo)", "ωB97M-V": 7.19, "PBE0-D3(BJ)": 7.23, "r²SCAN-D4": 7.17, "B2GP-PLYP-D3(BJ)": 7.04, "CCSD(T)": 7.1}], "agreement": {"margin": 0.05, "all methods": {"on_each_member's_sign": {"agree": 8, "disagree": 0}, "on_each_pair's_order": {"agree": 25, "disagree": 0, "too_close_to_tell": 3}}, "PBE0-D3(BJ) against ωB97M-V": {"on_each_member's_sign": {"agree": 8, "disagree": 0}, "on_each_pair's_order": {"agree": 26, "disagree": 0, "too_close_to_tell": 2}, "mean_difference": 0.0763, "mean_absolute_difference_as_percent_of_the_mean_size": 1.0, "mean_absolute_difference_in_changes_between_members_as_percent_of_their_mean_size": 11.1}, "r²SCAN-D4 against ωB97M-V": {"on_each_member's_sign": {"agree": 8, "disagree": 0}, "on_each_pair's_order": {"agree": 25, "disagree": 0, "too_close_to_tell": 3}, "mean_difference": 0.0425, "mean_absolute_difference_as_percent_of_the_mean_size": 0.9, "mean_absolute_difference_in_changes_between_members_as_percent_of_their_mean_size": 18.0}, "B2GP-PLYP-D3(BJ) against ωB97M-V": {"on_each_member's_sign": {"agree": 8, "disagree": 0}, "on_each_pair's_order": {"agree": 26, "disagree": 0, "too_close_to_tell": 2}, "mean_difference": -0.115, "mean_absolute_difference_as_percent_of_the_mean_size": 1.5, "mean_absolute_difference_in_changes_between_members_as_percent_of_their_mean_size": 12.5}, "CCSD(T) against ωB97M-V": {"on_each_member's_sign": {"agree": 8, "disagree": 0}, "on_each_pair's_order": {"agree": 25, "disagree": 0, "too_close_to_tell": 3}, "mean_difference": -0.0575, "mean_absolute_difference_as_percent_of_the_mean_size": 0.8, "mean_absolute_difference_in_changes_between_members_as_percent_of_their_mean_size": 12.8}}}, {"quantity": "the adiabatic ionisation energy, in eV", "methods_and_checks": ["Single points in PySCF, in a triple-zeta basis with diffuse functions (quadruple zeta for CCSD(T)), on ωB97X-D3(BJ) structures, with a shared spin–orbit shift and, unless the value is vertical, zero-point energy. A member may never have been made. Each ion has the lowest form that any start reached. Other isomers weren't searched for, and may lie lower. The check that follows covers only the members that are marked as within it. On 23 measured adiabatic ionisation energies of transition metals' compounds (small oxides, carbonyls, Cp compounds and three monofluorides), ωB97M-V is off by a mean of 0.22 eV (2.9%), which passes the limit of 5% that was set beforehand, as do its trends."], "members": [{"member": "Nb(O)H (X = H)", "ωB97M-V": 7.54, "PBE0-D3(BJ)": 7.66, "r²SCAN-D4": 7.69, "B2GP-PLYP-D3(BJ)": 7.52, "CCSD(T)": 7.56}, {"member": "Nb(O)Me (X = Me)", "ωB97M-V": 7.23, "PBE0-D3(BJ)": 7.33, "r²SCAN-D4": 7.37, "B2GP-PLYP-D3(BJ)": 7.24, "CCSD(T)": 7.31}, {"member": "NbOF (X = F)", "ωB97M-V": 7.92, "PBE0-D3(BJ)": 8.04, "r²SCAN-D4": 8.08, "B2GP-PLYP-D3(BJ)": 7.92, "CCSD(T)": 7.98}, {"member": "NbOCl (X = Cl)", "ωB97M-V": 7.9, "PBE0-D3(BJ)": 7.93, "r²SCAN-D4": 7.89, "B2GP-PLYP-D3(BJ)": 7.78, "CCSD(T)": 7.83}, {"member": "NbOBr (X = Br)", "ωB97M-V": 7.84, "PBE0-D3(BJ)": 7.84, "r²SCAN-D4": 7.79, "B2GP-PLYP-D3(BJ)": 7.69, "CCSD(T)": 7.76}, {"member": "NbO(NH2) (X = NH2, amido)", "ωB97M-V": 6.83, "PBE0-D3(BJ)": 6.87, "r²SCAN-D4": 6.85, "B2GP-PLYP-D3(BJ)": 6.73, "CCSD(T)": 6.77}, {"member": "NbO(OH) (X = OH, hydroxo)", "ωB97M-V": 7.29, "PBE0-D3(BJ)": 7.35, "r²SCAN-D4": 7.32, "B2GP-PLYP-D3(BJ)": 7.21, "CCSD(T)": 7.26}, {"member": "NbO(OMe) (X = OMe, methoxo)", "ωB97M-V": 6.97, "PBE0-D3(BJ)": 6.99, "r²SCAN-D4": 6.94, "B2GP-PLYP-D3(BJ)": 6.82, "CCSD(T)": 6.88}], "agreement": {"margin": 0.05, "all methods": {"on_each_member's_sign": {"agree": 8, "disagree": 0}, "on_each_pair's_order": {"agree": 26, "disagree": 0, "too_close_to_tell": 2}}, "PBE0-D3(BJ) against ωB97M-V": {"on_each_member's_sign": {"agree": 8, "disagree": 0}, "on_each_pair's_order": {"agree": 26, "disagree": 0, "too_close_to_tell": 2}, "mean_difference": 0.0612, "mean_absolute_difference_as_percent_of_the_mean_size": 0.8, "mean_absolute_difference_in_changes_between_members_as_percent_of_their_mean_size": 10.9}, "r²SCAN-D4 against ωB97M-V": {"on_each_member's_sign": {"agree": 8, "disagree": 0}, "on_each_pair's_order": {"agree": 26, "disagree": 0, "too_close_to_tell": 2}, "mean_difference": 0.0513, "mean_absolute_difference_as_percent_of_the_mean_size": 1.0, "mean_absolute_difference_in_changes_between_members_as_percent_of_their_mean_size": 19.7}, "B2GP-PLYP-D3(BJ) against ωB97M-V": {"on_each_member's_sign": {"agree": 8, "disagree": 0}, "on_each_pair's_order": {"agree": 26, "disagree": 0, "too_close_to_tell": 2}, "mean_difference": -0.0762, "mean_absolute_difference_as_percent_of_the_mean_size": 1.1, "mean_absolute_difference_in_changes_between_members_as_percent_of_their_mean_size": 15.3}, "CCSD(T) against ωB97M-V": {"on_each_member's_sign": {"agree": 8, "disagree": 0}, "on_each_pair's_order": {"agree": 26, "disagree": 0, "too_close_to_tell": 2}, "mean_difference": -0.0213, "mean_absolute_difference_as_percent_of_the_mean_size": 0.8, "mean_absolute_difference_in_changes_between_members_as_percent_of_their_mean_size": 15.3}}}, {"quantity": "the adiabatic electron affinity, in eV", "methods_and_checks": ["Single points in PySCF, in a triple-zeta basis with diffuse functions (quadruple zeta for CCSD(T)), on ωB97X-D3(BJ) structures, with a shared spin–orbit shift and, unless the value is vertical, zero-point energy. A member may never have been made. Each ion has the lowest form that any start reached. Other isomers weren't searched for, and may lie lower. The check that follows covers only the members that are marked as within it. On 36 measured adiabatic electron affinities of transition metals' compounds (mostly oxides and carbonyls, with only two halides), ωB97M-V is off by a mean of 0.20 eV (9.8%), which passes the limit of 12% that was set beforehand, as do its trends."], "members": [{"member": "Nb(O)H (X = H)", "note": "The doublet of Nb(O)H⁻ lies too close to its quartet to be sure of its spin.", "ωB97M-V": 1.08, "PBE0-D3(BJ)": 1.09, "r²SCAN-D4": 1.09, "B2GP-PLYP-D3(BJ)": 0.97, "CCSD(T)": 1.1}, {"member": "Nb(O)Me (X = Me)", "note": "The doublet of Nb(O)Me⁻ lies too close to its quartet to be sure of its spin.", "ωB97M-V": 0.99, "PBE0-D3(BJ)": 0.99, "r²SCAN-D4": 0.96, "B2GP-PLYP-D3(BJ)": 0.89, "CCSD(T)": 1.03}, {"member": "NbOF (X = F)", "note": "The doublet of NbOF⁻ lies too close to its quartet to be sure of its spin.", "ωB97M-V": 1.4, "PBE0-D3(BJ)": 1.44, "r²SCAN-D4": 1.39, "B2GP-PLYP-D3(BJ)": 1.34, "CCSD(T)": 1.46}, {"member": "NbOCl (X = Cl)", "ωB97M-V": 1.63, "PBE0-D3(BJ)": 1.68, "r²SCAN-D4": 1.65, "B2GP-PLYP-D3(BJ)": 1.59, "CCSD(T)": 1.71}, {"member": "NbOBr (X = Br)", "ωB97M-V": 1.69, "PBE0-D3(BJ)": 1.73, "r²SCAN-D4": 1.71, "B2GP-PLYP-D3(BJ)": 1.64, "CCSD(T)": 1.78}, {"member": "NbO(NH2) (X = NH2, amido)", "note": "The doublet of NbO(NH2)⁻ lies too close to its quartet to be sure of its spin.", "ωB97M-V": 0.99, "PBE0-D3(BJ)": 1.0, "r²SCAN-D4": 0.97, "B2GP-PLYP-D3(BJ)": 0.9, "CCSD(T)": 1.04}, {"member": "NbO(OH) (X = OH, hydroxo)", "note": "The doublet of NbO(OH)⁻ lies too close to its quartet to be sure of its spin.", "ωB97M-V": 1.07, "PBE0-D3(BJ)": 1.1, "r²SCAN-D4": 1.06, "B2GP-PLYP-D3(BJ)": 0.99, "CCSD(T)": 1.13}, {"member": "NbO(OMe) (X = OMe, methoxo)", "note": "The doublet of NbO(OMe)⁻ lies too close to its quartet to be sure of its spin.", "ωB97M-V": 1.05, "PBE0-D3(BJ)": 1.08, "r²SCAN-D4": 1.04, "B2GP-PLYP-D3(BJ)": 0.94, "CCSD(T)": 1.08}], "agreement": {"margin": 0.05, "all methods": {"on_each_member's_sign": {"agree": 8, "disagree": 0}, "on_each_pair's_order": {"agree": 21, "disagree": 0, "too_close_to_tell": 7}}, "PBE0-D3(BJ) against ωB97M-V": {"on_each_member's_sign": {"agree": 8, "disagree": 0}, "on_each_pair's_order": {"agree": 23, "disagree": 0, "too_close_to_tell": 5}, "mean_difference": 0.0263, "mean_absolute_difference_as_percent_of_the_mean_size": 2.1, "mean_absolute_difference_in_changes_between_members_as_percent_of_their_mean_size": 6.4}, "r²SCAN-D4 against ωB97M-V": {"on_each_member's_sign": {"agree": 8, "disagree": 0}, "on_each_pair's_order": {"agree": 24, "disagree": 0, "too_close_to_tell": 4}, "mean_difference": -0.00375, "mean_absolute_difference_as_percent_of_the_mean_size": 1.3, "mean_absolute_difference_in_changes_between_members_as_percent_of_their_mean_size": 6.7}, "B2GP-PLYP-D3(BJ) against ωB97M-V": {"on_each_member's_sign": {"agree": 8, "disagree": 0}, "on_each_pair's_order": {"agree": 21, "disagree": 0, "too_close_to_tell": 7}, "mean_difference": -0.08, "mean_absolute_difference_as_percent_of_the_mean_size": 6.5, "mean_absolute_difference_in_changes_between_members_as_percent_of_their_mean_size": 10.0}, "CCSD(T) against ωB97M-V": {"on_each_member's_sign": {"agree": 8, "disagree": 0}, "on_each_pair's_order": {"agree": 22, "disagree": 0, "too_close_to_tell": 6}, "mean_difference": 0.0538, "mean_absolute_difference_as_percent_of_the_mean_size": 4.3, "mean_absolute_difference_in_changes_between_members_as_percent_of_their_mean_size": 8.8}}}, {"quantity": "the peak of the total cross section for ionisation by electrons, in Å²", "methods_and_checks": ["The binary-encounter-Bethe (BEB) model, on PySCF's Hartree–Fock orbitals with its threshold moved to DFT's ionisation energy, or on G₀W₀'s levels from ωB97X-D3(BJ). Both have core potentials beyond Ne. On 1 measured peak cross section of a transition metal's compound, BEB on Hartree–Fock's levels is off by 0.30 Å² (2.0%), but that is too few to judge."], "members": [{"member": "Nb(O)H (X = H)", "BEB on Hartree–Fock's levels": 6.95, "BEB on G₀W₀'s levels": 8.01}, {"member": "Nb(O)Me (X = Me)", "BEB on Hartree–Fock's levels": 9.51, "BEB on G₀W₀'s levels": 11.0}, {"member": "NbOF (X = F)", "BEB on Hartree–Fock's levels": 6.72, "BEB on G₀W₀'s levels": 8.07}, {"member": "NbOCl (X = Cl)", "BEB on Hartree–Fock's levels": 9.34, "BEB on G₀W₀'s levels": 10.6}, {"member": "NbOBr (X = Br)", "BEB on Hartree–Fock's levels": 10.3, "BEB on G₀W₀'s levels": 11.6}, {"member": "NbO(NH2) (X = NH2, amido)", "BEB on Hartree–Fock's levels": 8.81, "BEB on G₀W₀'s levels": 10.4}, {"member": "NbO(OH) (X = OH, hydroxo)", "BEB on Hartree–Fock's levels": 8.07, "BEB on G₀W₀'s levels": 9.35}, {"member": "NbO(OMe) (X = OMe, methoxo)", "BEB on Hartree–Fock's levels": 10.5, "BEB on G₀W₀'s levels": 12.2}], "agreement": {"BEB on G₀W₀'s levels against BEB on Hartree–Fock's levels": {"on_each_member's_sign": {"agree": 8, "disagree": 0}, "on_each_pair's_order": {"agree": 27, "disagree": 1}, "mean_difference": 1.38, "mean_absolute_difference_as_percent_of_the_mean_size": 15.7, "mean_absolute_difference_in_changes_between_members_as_percent_of_their_mean_size": 14.2}}}, {"quantity": "the mean static electronic polarisability, in Å³", "methods_and_checks": ["ωB97M-V without its VV10 term, in PySCF, with all electrons in x2c-TZVPPall and diffuse functions. The polarisability is the electronic part alone, from the dipole in small static fields. The check that follows covers only the members that are marked as within it. On 16 measured polarisabilities (of hydrides, halides, three metallocenes and OsO4), ωB97M-V is off by a mean of 0.31 Å³ (3.6%), which passes the limit of 6% that was set beforehand, as do its trends."], "members": [{"member": "Nb(O)H (X = H)", "ωB97M-V": 10.4}, {"member": "Nb(O)Me (X = Me)", "ωB97M-V": 12.1}, {"member": "NbOF (X = F)", "ωB97M-V": 8.95}, {"member": "NbOCl (X = Cl)", "ωB97M-V": 10.6}, {"member": "NbOBr (X = Br)", "ωB97M-V": 11.6}, {"member": "NbO(NH2) (X = NH2, amido)", "ωB97M-V": 11.7}, {"member": "NbO(OH) (X = OH, hydroxo)", "ωB97M-V": 10.2}, {"member": "NbO(OMe) (X = OMe, methoxo)", "ωB97M-V": 12.5}]}]}